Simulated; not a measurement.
{"material": "P2₁3 PdGa(100) on P4/nmm TaMoN(001)", "family": "joints between two conductors", "design": {"substrate": "TaMoN", "film": "PdGa", "fit": 1}, "method": "One abrupt interface between two stoichiometric slabs in vacuum, at 0 K, with the film strained to the substrate. Indices are on the axes of each space group's standard setting. Each crystal was relaxed beforehand in r²SCAN+rVV10 in VASP. The learned potential PET-MAD ranked its faces and endings, and with D3 chose the arrangement, and but for magnetic metals and some other magnets set the film's thinning and inner displacements and each slab's far face, which DFT holds as they are. r²SCAN+rVV10 in our DFT code (PAW, 480 eV, dipole correction) relaxed up to 6 Å on each side of the interface, and the same atoms of each slab alone, for up to three pairs of endings. The values are those of the pair with the highest work of separation less the cost of its two cuts, which is the potential's less what the bare slabs gain in DFT.", "check_against_measurements": {"summary": "The works were compared with published values for 30 pairs. The 6 pairs of solid elements, whose values rest on estimated surface energies, were 0.27 J/m² off (root mean square), but the 24 of a metal on a carbide, nitride or boride, mostly measured as liquid drops and then raised by 28% (the median by which the solid metals' calculated surface energies exceed their liquids' measured surface tensions), were 1.3 J/m² too high on average, and their differences hardly beat predicting none (1.15 against 1.26 J/m²). The work functions of 41 faces, nearly all of elements, were 0.31 eV off, and 0.11 eV too low on average. Works between other compounds, and the distance, are unchecked. About a fifth of the library was added after this comparison: most of its magnets, ordered alloys and semimetals, every crystal of over 24 atoms, and those with Pr, Nd or a noble gas.", "properties": {"work of separation": {"bar": "missed, with an error in a change of 1.18 J/m², against a bar of 0.45 and 1.44 for predicting no change", "least_change_taken_as_resolved": "1.45 J/m²"}, "contact potential": {"bar": "missed, with an error in a change of 0.41 eV, against a bar of 0.30 and 0.82 for predicting no change", "least_change_taken_as_resolved": "0.45 eV"}}}, "warnings": ["Nothing tests how far the two crystals would react in time, or whether this interface could be grown. Other faces, endings or oxygen contents can give very different values."], "substrate": {"formula": "TaMoN", "space_group": "P4/nmm", "lattice_lengths_A": [3.072, 3.072, 7.81], "face": "(001)", "cells_in_the_ending": 1, "outer_planes_before_relaxing": "N, Ta at 0.3 Å, Mo at 2.2 Å", "on_the_relaxed_bare_face": "each element's outermost atom lies at a depth of 0.0 Å for N, 0.4 Å for Ta and 2.2 Å for Mo", "bare_work_function_eV": 2.7}, "film": {"formula": "PdGa", "space_group": "P2_13", "lattice_lengths_A": [4.889, 4.889, 4.889], "face": "(100)", "cells_in_the_ending": 1, "outer_planes_before_relaxing": "PdGa, PdGa at 1.0 Å, PdGa at 2.5 Å", "on_the_relaxed_bare_face": "each element's outermost atom lies at a depth of 0.0 Å for Pd and 0.0 Å for Ga", "note": "The lattice lengths are the unstrained crystal's, and the bare levels the strained film's.", "bare_work_function_eV": 4.55}, "fit": "2 cells of PdGa(100) on 5 of TaMoN(001), with [01-1] along [120], in 47.2 Å² and 100 atoms; the film is strained by −0.7% and −0.7% in the plane and +0.8% along its normal", "values": {"work_of_separation_J_per_m2": 1.59, "shortest_distance_across_A": 2.23, "contact_potential_eV": 1.84}, "standard_errors": {}, "definitions": {"work_of_separation_J_per_m2": "The energy to part the interface into two relaxed slabs, with the film still strained.", "shortest_distance_across_A": "The shortest distance between an atom of the substrate and one of the film.", "contact_potential_eV": "The film's work function less the substrate's, on the bare faces that join."}, "search": ["the learned potential PET-MAD, with D3's dispersion, relaxed 32 placings, and has a work of separation of 1.66 J/m² for this one", "TaMoN ends, before relaxing and in one cell of its face, in N, Ta at 0.3 Å, Mo at 2.2 Å", "PdGa ends, before relaxing and in one cell of its face, in PdGa, PdGa at 1.0 Å, PdGa at 2.5 Å", "PdGa is chiral, and the search may have laid it in either hand"], "other_endings": [], "bonding": "shortest distance across 2.23 Å (Ga–N, the film's atom first); contacts within 1.17 times their covalent radii and 0.7 Å of both atoms' shortest: Ga–N 2.1 per nm² at 2.23 Å, Pd–N 2.1 per nm² at 2.29 Å, Pd–Ta 6.4 per nm² at 2.74–3.56 Å, Ga–Ta 2.1 per nm² at 2.76 Å", "structure": {"cell_A": [[3.072, 6.144, 0.0], [-6.144, 3.072, 0.0], [0.0, 0.0, 40.32]], "symbols": "N Ta Mo Mo Ta N N Ta Mo Mo Ta N N Ta Mo Mo Ta N N Ta Mo Mo Ta N N Ta Mo Mo Ta N N Ta Mo Mo Ta N N Ta Mo Mo Ta N N Ta Mo Mo Ta N N Ta Mo Mo Ta N N Ta Mo Mo Ta N Pd Ga Ga Pd Pd Ga Ga Pd Pd Ga Ga Pd Pd Ga Ga Pd Pd Ga Ga Pd Pd Ga Ga Pd Pd Ga Ga Pd Pd Ga Ga Pd Pd Ga Ga Pd Pd Ga Ga Pd", "substrate_atoms": 60, "positions_from_the_learned_potential_A": [[-3.08, 4.6, 6.9], [-1.54, 3.07, 7.26], [-3.08, 4.6, 9.1], [-1.54, 3.07, 10.58], [-3.07, 4.61, 12.42], [-1.54, 3.07, 12.75], [-3.07, 4.61, 14.67], [-1.54, 3.07, 15.01], [-3.07, 4.61, 16.85], [-1.54, 3.08, 18.34], [-3.11, 4.61, 20.28], [-1.55, 3.07, 20.5], [-3.08, 7.67, 6.9], [-1.54, 6.14, 7.26], [-3.08, 7.68, 9.1], [-1.54, 6.14, 10.58], [-3.07, 7.68, 12.42], [-1.54, 6.14, 12.75], [-3.07, 7.68, 14.67], [-1.54, 6.14, 15.01], [-3.07, 7.68, 16.84], [-1.54, 6.14, 18.37], [-3.08, 7.69, 20.28], [-1.53, 6.14, 20.53], [-0.0, 1.53, 6.9], [-4.61, 3.07, 7.26], [-0.0, 1.53, 9.1], [-4.61, 3.07, 10.58], [0.0, 1.54, 12.42], [-4.61, 3.07, 12.75], [0.0, 1.54, 14.67], [-4.61, 3.07, 15.01], [-0.0, 1.54, 16.85], [-4.61, 3.07, 18.34], [0.0, 1.52, 20.25], [-4.59, 3.07, 20.48], [-0.0, 4.6, 6.9], [-4.61, 6.14, 7.26], [-0.0, 4.6, 9.1], [1.53, 3.07, 10.58], [0.0, 4.61, 12.42], [-4.61, 6.14, 12.75], [0.0, 4.61, 14.67], [-4.61, 6.14, 15.01], [-0.01, 4.61, 16.85], [1.53, 3.08, 18.33], [0.02, 4.59, 20.27], [1.53, 3.07, 20.47], [-0.0, 7.67, 6.9], [1.53, 6.14, 7.26], [-0.0, 7.68, 9.1], [1.53, 6.14, 10.58], [0.0, 7.68, 12.42], [1.54, 6.14, 12.75], [0.0, 7.68, 14.67], [1.54, 6.14, 15.01], [-0.01, 7.68, 16.85], [1.53, 6.15, 18.32], [-3.05, 1.54, 20.27], [1.52, 6.14, 20.47], [-3.87, 5.41, 33.36], [-3.96, 2.85, 33.42], [-0.01, 1.48, 32.7], [-3.19, 8.13, 32.5], [-0.6, 7.96, 31.0], [-3.53, 4.45, 31.02], [-2.86, 7.23, 30.12], [-5.78, 3.66, 30.06], [-3.77, 5.36, 28.64], [-3.91, 2.69, 28.57], [0.04, 1.48, 27.7], [-3.21, 8.11, 27.65], [-0.58, 7.95, 26.18], [-3.52, 4.43, 26.14], [-2.85, 7.18, 25.32], [-5.79, 3.65, 25.29], [-3.74, 5.35, 23.74], [-3.9, 2.76, 23.56], [0.06, 1.54, 22.99], [-3.2, 8.17, 23.0], [0.74, 6.94, 33.36], [0.65, 4.39, 33.42], [-1.55, 6.09, 32.7], [-1.65, 3.52, 32.5], [0.94, 3.35, 31.0], [1.08, 5.99, 31.02], [-1.32, 2.62, 30.12], [-1.17, 5.19, 30.06], [0.84, 6.9, 28.64], [0.7, 4.23, 28.57], [-1.49, 6.07, 27.67], [-1.66, 3.5, 27.62], [0.95, 3.33, 26.16], [1.07, 5.97, 26.12], [-1.35, 2.62, 25.2], [-1.16, 5.18, 25.19], [0.74, 6.91, 23.71], [0.67, 4.24, 23.55], [-1.55, 6.21, 22.74], [-1.63, 3.57, 22.76]], "relaxed_positions_A": [[-3.08, 4.6, 6.9], [-1.54, 3.07, 7.26], [-3.08, 4.6, 9.1], [-1.54, 3.07, 10.58], [-3.07, 4.61, 12.42], [-1.54, 3.07, 12.75], [-3.07, 4.61, 14.67], [-1.54, 3.07, 15.01], [-3.07, 4.61, 16.85], [-1.54, 3.07, 18.35], [-3.1, 4.6, 20.3], [-1.54, 3.06, 20.5], [-3.08, 7.67, 6.9], [-1.54, 6.14, 7.26], [-3.08, 7.68, 9.1], [-1.54, 6.14, 10.58], [-3.07, 7.68, 12.42], [-1.54, 6.14, 12.75], [-3.07, 7.68, 14.67], [-1.54, 6.14, 15.01], [-3.07, 7.68, 16.85], [-1.53, 6.14, 18.37], [-3.08, 7.68, 20.28], [-1.52, 6.13, 20.53], [-0.0, 1.53, 6.9], [-4.61, 3.07, 7.26], [-0.0, 1.53, 9.1], [-4.61, 3.07, 10.58], [0.0, 1.54, 12.42], [-4.61, 3.07, 12.75], [0.0, 1.54, 14.67], [-4.61, 3.07, 15.01], [0.0, 1.54, 16.85], [-4.6, 3.07, 18.34], [0.01, 1.51, 20.28], [-4.59, 3.06, 20.48], [-0.0, 4.6, 6.9], [-4.61, 6.14, 7.26], [-0.0, 4.6, 9.1], [1.53, 3.07, 10.58], [0.0, 4.61, 12.42], [-4.61, 6.14, 12.75], [0.0, 4.61, 14.67], [-4.61, 6.14, 15.01], [-0.0, 4.61, 16.86], [1.54, 3.07, 18.33], [0.02, 4.58, 20.25], [1.53, 3.06, 20.47], [-0.0, 7.67, 6.9], [1.53, 6.14, 7.26], [-0.0, 7.68, 9.1], [1.53, 6.14, 10.58], [0.0, 7.68, 12.42], [1.54, 6.14, 12.75], [0.0, 7.68, 14.67], [1.54, 6.14, 15.01], [-0.0, 7.68, 16.86], [1.54, 6.15, 18.33], [-3.05, 1.53, 20.29], [1.53, 6.13, 20.47], [-3.89, 5.4, 33.34], [-3.98, 2.84, 33.39], [-0.03, 1.47, 32.68], [-3.21, 8.12, 32.47], [-0.61, 7.95, 30.97], [-3.54, 4.44, 30.99], [-2.88, 7.22, 30.09], [-5.79, 3.64, 30.03], [-3.79, 5.35, 28.61], [-3.93, 2.68, 28.55], [0.01, 1.48, 27.69], [-3.24, 8.12, 27.62], [-0.61, 7.91, 26.18], [-3.52, 4.43, 26.12], [-2.87, 7.17, 25.29], [-5.75, 3.62, 25.25], [-3.75, 5.36, 23.71], [-3.87, 2.78, 23.57], [0.02, 1.61, 23.04], [-3.22, 8.23, 22.96], [0.72, 6.93, 33.34], [0.63, 4.37, 33.39], [-1.57, 6.08, 32.68], [-1.67, 3.51, 32.47], [0.92, 3.34, 30.97], [1.06, 5.98, 30.99], [-1.34, 2.61, 30.09], [-1.19, 5.18, 30.03], [0.82, 6.88, 28.61], [0.68, 4.22, 28.55], [-1.51, 6.07, 27.67], [-1.69, 3.51, 27.58], [0.93, 3.28, 26.14], [1.06, 5.95, 26.08], [-1.39, 2.6, 25.2], [-1.17, 5.18, 25.12], [0.72, 6.92, 23.67], [0.7, 4.27, 23.62], [-1.59, 6.26, 22.75], [-1.61, 3.59, 22.72]], "largest_force_eV_per_A": 0.022}, "run_times": ["structure search with the learned potential PET-MAD and D3 (100 atoms): 75 s on 16 vCPUs (AMD EPYC).", "r²SCAN+rVV10 relaxation of a slab in our DFT code, 3 runs (40 to 100 atoms): 50 to 148 s each on 16 vCPUs (AMD EPYC, Intel Xeon).", "r²SCAN+rVV10 single point of a slab in our DFT code, 3 runs (40 to 100 atoms): 41 to 309 s each on 16 vCPUs (Intel Xeon)."]}